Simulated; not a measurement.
{"material": "amorphous SiO₂/largely crystalline HfO₂ with an oxide layer of 75% Al and 25% Te", "family": "dipole layers between amorphous silica and largely crystalline hafnia", "design": {"dopant": "Al", "codopant": "Te", "share": 25}, "added_cations_1e14_per_cm2": {"Al": 5.44, "Te": 1.81}, "method": "Learned potentials made this structure. NEP89 quenched the two films, and PET-MAD relaxed them, and then, with every mass set to 25 u, melted the middle of the stack at 5000 K, held it at 3200 K for 4.5 ps, cooled it to 1400 K in 9 ps and then to 100 K, and relaxed it. r²SCAN at 500 eV (PAW, Γ point, dipole correction) then relaxed it for up to 12 steps, towards 0.12 eV/Å. Atoms tagged 0 stayed where the potentials put them, and those tagged 2 moved as one body. The undoped stacks' and crystalline oxides' values were calculated beforehand in the DFT code, with the same PAW files. A threshold shift is the vacuum step of a blank, which is the same stack with a layer of HfO₂, less this stack's.", "check_against_measurements": "This method missed its check: for six elements, differences between mean shifts were 0.32 V off, where 0.25 was allowed and predicting no change gives 0.44. That supports a large change's direction, and not its size. The other quantities are unchecked. Measured with Al alone, in other stacks: +40 mV for each 10¹⁴/cm² (Suarez-Segovia et al., IEEE Electron Device Letters), and +0.12 V for 0.56 nm of its oxide (Zheng et al., IEEE Transactions on Electron Devices, 2022). No measured shift was compared for Te.", "limits": "There is no silicon channel, gate metal or fixed charge, and the layer was put at the interface by hand. The potentials have no explicit long-range electrostatics. PET-MAD's energies favour large dipoles more than r²SCAN's do, so it probably exaggerates differences between layers. The slab's free faces can set its gap. The melt's height is fixed by an assumed volume for each oxide, which the added thickness mostly repeats.", "note": "This is one small glass. Its step scatters from glass to glass by 0.6 to 1.2 V, depending on the layer, so only the mean of many is a prediction. A state's shares are as the DFT code divides it among the atoms, and another division would give other shares.", "zero_of_the_shifts": "The blank only adds HfO₂ to HfO₂, which should shift nothing, yet its vacuum step lies 0.26 ± 0.05 V from that of the stack with no layer, for an unknown cause. So the zero of these shifts is unsure by about that much, and those from the blank were mostly more negative than the measured ones. This layer's mean shift is negative from the blank and positive from the stack with no layer, so the calculation doesn't show which way it moves a threshold.", "threshold_shift_of_all_cells_V": {"mean": -0.056, "standard_error": 0.079, "cells": 127, "mean_from_the_stack_with_no_layer": 0.21}, "r2SCAN": {"vacuum_step_hafnia_less_silica_eV": -0.376, "slab_gap_eV": 3.762, "highest_filled_state_shares": {"O": 0.9, "Si": 0.0, "Hf": 0.02, "Te": 0.05, "Al": 0.03}, "lowest_empty_state_shares": {"O": 0.44, "Si": 0.02, "Hf": 0.12, "Te": 0.41, "Al": 0.01}, "threshold_shift_V": -0.593, "largest_force_left_eV_per_angstrom": 0.09, "dopants": {"Al": {"effective_coordination_number": 4.34, "oxygen_bond_angstrom": 1.815, "share_of_its_oxygens_on_Si": 0.22, "share_of_its_oxygens_on_Hf": 0.78}, "Te": {"effective_coordination_number": 2.98, "oxygen_bond_angstrom": 1.889, "share_of_its_oxygens_on_Si": 0.17, "share_of_its_oxygens_on_Hf": 0.67}}, "Si_O_Si_bridges": 43, "oxygens_on_one_Si": 9, "O_O_bonds": 0}, "structure_from_the_learned_potentials": {"cell_angstrom": [10.5, 10.5, 29.0], "elements": "O O O Si O O Si O O Si Si Si O O Si Si O Si O Si O Si Si Si O O Si O Si O O O Si Si O O Si O O Si O O Si O O O O O O O O O O Si O Si Si O O Si O O O O O O O O Si O O O O Hf Hf O O O O O O O O Hf Hf O O Hf O O O Hf O O O O Hf Hf O O O O Hf O Hf O O O Hf O Hf Hf O O O O O Hf Hf Hf O O O Hf Hf O O Hf O Hf O O O Hf O Hf O O O O Hf O Hf O O O Te O O Al O O O Al O Al O O O Al Al O O Al Te", "tags": "011011110011110001000010000011011101011110111101000011001110011110001010212112212221211212111111112222111222212212111221122122111222221121122211111111111111111111111", "positions_angstrom": [[9.99, 1.163, 5.403], [7.015, 1.498, 10.771], [3.877, 6.629, 16.11], [6.334, 0.602, 7.193], [10.061, 8.196, 9.359], [9.353, 5.001, 11.798], [9.798, 4.238, 10.443], [0.357, 9.471, 11.294], [8.33, 4.993, 7.896], [7.31, 4.896, 9.16], [0.12, 1.705, 9.312], [3.703, 8.001, 9.491], [8.133, 9.552, 10.716], [0.201, 2.908, 10.411], [10.016, 8.405, 7.784], [2.273, 7.023, 7.013], [2.165, 5.665, 6.115], [8.178, 6.151, 11.723], [5.89, 4.426, 8.479], [10.462, 2.546, 6.192], [2.137, 4.033, 8.184], [7.879, 7.685, 5.97], [3.821, 3.986, 11.64], [8.198, 4.75, 6.279], [9.816, 9.944, 7.283], [5.176, 10.099, 6.641], [4.969, 8.501, 6.863], [7.59, 0.715, 6.174], [0.247, 1.88, 15.442], [7.305, 6.07, 10.286], [8.616, 7.689, 7.407], [2.916, 4.829, 10.576], [2.577, 2.604, 14.016], [9.516, 8.708, 10.802], [2.608, 6.528, 8.538], [8.318, 3.791, 9.88], [9.007, 10.452, 5.958], [0.992, 2.179, 14.034], [4.915, 3.016, 10.928], [7.796, 0.412, 9.916], [5.563, 1.264, 12.914], [3.49, 7.952, 6.418], [6.087, 4.818, 13.33], [9.061, 7.504, 11.775], [9.247, 0.944, 9.539], [9.981, 3.29, 15.845], [8.546, 9.016, 5.206], [0.472, 6.03, 16.276], [6.987, 0.029, 8.558], [0.841, 7.789, 7.062], [8.214, 6.169, 5.436], [1.482, 3.083, 5.831], [4.655, 5.032, 12.566], [6.08, 2.273, 11.83], [6.249, 7.796, 6.125], [5.566, 3.624, 7.08], [1.946, 5.114, 9.353], [7.158, 6.017, 12.964], [1.392, 0.778, 9.675], [2.477, 4.132, 6.6], [10.492, 2.224, 7.775], [1.532, 1.786, 16.49], [3.965, 7.571, 10.971], [2.459, 9.019, 9.342], [6.806, 3.506, 12.644], [5.664, 2.043, 7.393], [4.088, 3.887, 6.452], [4.992, 8.235, 8.452], [1.764, 9.963, 10.574], [6.736, 4.058, 6.032], [0.378, 5.303, 9.698], [9.41, 3.754, 5.849], [3.552, 0.448, 21.78], [9.048, 0.377, 19.606], [2.139, 5.705, 22.265], [10.363, 7.555, 18.21], [2.445, 9.253, 20.143], [8.76, 2.206, 23.745], [8.762, 9.202, 23.746], [10.152, 5.752, 19.863], [1.024, 0.455, 21.98], [6.275, 3.956, 21.98], [0.702, 9.206, 23.792], [4.157, 4.705, 16.211], [10.056, 0.454, 23.372], [8.212, 4.766, 17.865], [2.401, 7.435, 18.282], [2.14, 9.205, 22.265], [5.042, 8.927, 13.33], [8.761, 5.706, 23.747], [3.416, 1.32, 14.582], [9.146, 3.923, 19.669], [10.17, 2.122, 20.001], [2.615, 7.946, 13.882], [4.976, 8.925, 19.55], [0.113, 0.396, 18.247], [3.689, 7.432, 19.76], [6.104, 2.241, 18.01], [8.803, 7.449, 21.788], [3.51, 9.203, 23.738], [8.804, 0.45, 21.789], [0.702, 2.206, 23.793], [1.135, 9.125, 18.499], [5.723, 0.314, 18.425], [1.059, 5.789, 18.306], [6.276, 0.457, 21.98], [3.55, 3.952, 21.782], [1.022, 3.955, 21.977], [4.803, 7.455, 23.367], [2.398, 5.636, 20.154], [7.392, 9.206, 22.273], [2.138, 2.206, 22.265], [7.628, 9.284, 20.198], [5.95, 2.205, 23.793], [3.953, 9.778, 15.919], [7.444, 2.562, 16.489], [8.107, 10.088, 17.882], [4.803, 0.454, 23.365], [10.056, 3.954, 23.371], [1.174, 2.093, 18.572], [2.452, 2.3, 20.08], [1.025, 7.454, 21.979], [6.277, 7.456, 21.982], [3.869, 4.12, 19.612], [4.803, 3.955, 23.366], [5.95, 5.705, 23.794], [9.185, 8.422, 15.845], [5.285, 10.482, 14.389], [5.578, 4.376, 17.935], [7.39, 2.206, 22.272], [3.508, 2.203, 23.736], [3.51, 5.706, 23.737], [0.703, 5.704, 23.792], [10.056, 7.454, 23.371], [4.464, 2.178, 16.855], [8.954, 7.464, 19.65], [3.552, 7.451, 21.78], [4.892, 2.34, 19.709], [10.168, 9.174, 20.012], [8.801, 3.953, 21.789], [7.391, 5.706, 22.274], [5.95, 9.207, 23.793], [4.046, 0.375, 19.659], [7.649, 5.556, 20.161], [6.963, 10.272, 15.316], [2.742, 0.368, 18.135], [8.304, 4.143, 16.027], [2.83, 4.427, 17.908], [7.136, 7.441, 18.431], [8.493, 10.064, 16.096], [2.847, 9.955, 11.726], [2.84, 3.034, 12.477], [2.923, 3.9, 14.927], [6.556, 5.739, 18.757], [5.841, 4.688, 14.923], [3.207, 8.183, 15.523], [4.993, 5.903, 19.709], [7.687, 2.275, 19.632], [0.254, 3.868, 18.324], [3.236, 0.929, 16.385], [3.566, 8.517, 12.52], [1.501, 8.677, 16.235], [9.745, 0.66, 15.512], [6.617, 9.225, 18.703], [0.251, 7.597, 15.207]]}, "structure_after_r2SCAN": {"cell_angstrom": [10.5, 10.5, 29.0], "elements": "O O O Si O O Si O O Si Si Si O O Si Si O Si O Si O Si Si Si O O Si O Si O O O Si Si O O Si O O Si O O Si O O O O O O O O O O Si O Si Si O O Si O O O O O O O O Si O O O O Hf Hf O O O O O O O O Hf Hf O O Hf O O O Hf O O O O Hf Hf O O O O Hf O Hf O O O Hf O Hf Hf O O O O O Hf Hf Hf O O O Hf Hf O O Hf O Hf O O O Hf O Hf O O O O Hf O Hf O O O Te O O Al O O O Al O Al O O O Al Al O O Al Te", "tags": "011011110011110001000010000011011101011110111101000011001110011110001010212112212221211212111111112222111222212212111221122122111222221121122211111111111111111111111", "positions_angstrom": [[9.99, 1.163, 5.403], [7.036, 1.489, 10.763], [3.839, 6.582, 15.96], [6.334, 0.602, 7.193], [10.077, 8.188, 9.354], [9.347, 5.008, 11.783], [9.788, 4.239, 10.433], [0.382, 9.489, 11.269], [8.33, 4.993, 7.896], [7.31, 4.896, 9.16], [0.121, 1.707, 9.311], [3.686, 7.99, 9.459], [8.15, 9.541, 10.702], [0.195, 2.911, 10.406], [10.016, 8.405, 7.784], [2.273, 7.023, 7.013], [2.165, 5.665, 6.115], [8.187, 6.175, 11.703], [5.89, 4.426, 8.479], [10.462, 2.546, 6.192], [2.137, 4.033, 8.184], [7.879, 7.685, 5.97], [3.841, 3.977, 11.56], [8.198, 4.75, 6.279], [9.816, 9.944, 7.283], [5.176, 10.099, 6.641], [4.969, 8.501, 6.863], [7.59, 0.715, 6.174], [0.195, 1.852, 15.226], [7.329, 6.087, 10.262], [8.616, 7.689, 7.407], [2.931, 4.857, 10.537], [2.528, 2.549, 13.84], [9.541, 8.717, 10.797], [2.608, 6.528, 8.538], [8.31, 3.784, 9.871], [9.007, 10.452, 5.958], [0.933, 2.16, 13.816], [4.962, 3.053, 10.831], [7.807, 0.402, 9.91], [5.532, 1.369, 12.885], [3.49, 7.952, 6.418], [6.091, 4.838, 13.25], [9.099, 7.507, 11.766], [9.256, 0.937, 9.53], [9.924, 3.244, 15.661], [8.546, 9.016, 5.206], [0.437, 6.043, 16.064], [6.987, 0.029, 8.558], [0.841, 7.789, 7.062], [8.214, 6.169, 5.436], [1.482, 3.083, 5.831], [4.654, 5.025, 12.499], [6.098, 2.314, 11.774], [6.249, 7.796, 6.125], [5.566, 3.624, 7.08], [1.934, 5.117, 9.345], [7.146, 6.06, 12.927], [1.404, 0.786, 9.638], [2.477, 4.132, 6.6], [10.492, 2.224, 7.775], [1.477, 1.769, 16.275], [3.948, 7.526, 10.919], [2.452, 9.015, 9.293], [6.846, 3.559, 12.547], [5.664, 2.043, 7.393], [4.088, 3.887, 6.452], [4.992, 8.235, 8.452], [1.783, 9.974, 10.531], [6.736, 4.058, 6.032], [0.364, 5.305, 9.676], [9.41, 3.754, 5.849], [3.492, 0.482, 21.558], [8.998, 0.41, 19.391], [2.08, 5.738, 22.043], [10.302, 7.579, 17.996], [2.39, 9.28, 19.924], [8.7, 2.24, 23.523], [8.702, 9.236, 23.524], [10.088, 5.788, 19.651], [0.964, 0.489, 21.758], [6.216, 3.99, 21.758], [0.643, 9.239, 23.57], [4.101, 4.653, 16.049], [9.996, 0.488, 23.15], [8.158, 4.788, 17.633], [2.346, 7.466, 18.06], [2.081, 9.238, 22.044], [5.11, 8.951, 13.145], [8.701, 5.74, 23.525], [3.329, 1.244, 14.402], [9.093, 3.955, 19.452], [10.12, 2.157, 19.778], [2.652, 7.92, 13.754], [4.921, 8.941, 19.324], [0.064, 0.426, 18.036], [3.629, 7.461, 19.546], [6.071, 2.247, 17.807], [8.744, 7.483, 21.566], [3.45, 9.236, 23.516], [8.744, 0.484, 21.567], [0.642, 2.239, 23.571], [1.068, 9.155, 18.296], [5.679, 0.334, 18.224], [0.999, 5.822, 18.114], [6.216, 0.491, 21.758], [3.491, 3.986, 21.56], [0.963, 3.988, 21.755], [4.744, 7.488, 23.145], [2.34, 5.667, 19.927], [7.332, 9.24, 22.051], [2.079, 2.24, 22.043], [7.564, 9.316, 19.976], [5.89, 2.239, 23.571], [3.927, 9.742, 15.78], [7.408, 2.577, 16.286], [8.076, 10.086, 17.676], [4.743, 0.488, 23.144], [9.996, 3.988, 23.149], [1.119, 2.14, 18.351], [2.389, 2.327, 19.867], [0.966, 7.488, 21.757], [6.217, 7.49, 21.76], [3.821, 4.136, 19.415], [4.744, 3.988, 23.144], [5.891, 5.738, 23.572], [9.148, 8.408, 15.624], [5.247, 10.474, 14.262], [5.524, 4.372, 17.762], [7.331, 2.24, 22.05], [3.449, 2.237, 23.514], [3.451, 5.74, 23.515], [0.644, 5.737, 23.57], [9.996, 7.488, 23.149], [4.426, 2.186, 16.63], [8.886, 7.497, 19.427], [3.493, 7.484, 21.558], [4.834, 2.355, 19.488], [10.111, 9.201, 19.799], [8.741, 3.987, 21.567], [7.331, 5.739, 22.052], [5.89, 9.241, 23.571], [3.996, 0.395, 19.453], [7.585, 5.581, 19.93], [6.922, 10.272, 15.173], [2.701, 0.397, 17.932], [8.276, 4.138, 15.82], [2.769, 4.396, 17.714], [7.069, 7.465, 18.209], [8.465, 10.044, 15.903], [2.897, 9.961, 11.648], [2.851, 2.972, 12.311], [2.889, 3.847, 14.74], [6.49, 5.769, 18.534], [5.844, 4.666, 14.832], [3.174, 8.149, 15.409], [4.932, 5.938, 19.488], [7.632, 2.302, 19.406], [0.191, 3.909, 18.108], [3.192, 0.918, 16.204], [3.605, 8.509, 12.427], [1.443, 8.685, 16.029], [9.705, 0.621, 15.273], [6.558, 9.247, 18.478], [0.216, 7.603, 15.006]]}, "run_times": ["melt and quench of 2 cells with the learned potential PET-MAD, 64 runs (165 atoms): 1,908 to 4,987 s each on 4 vCPUs (AMD EPYC, Intel Xeon).", "r²SCAN relaxation, 128 runs (165 atoms): 108 to 736 s each on 16 vCPUs (AMD EPYC, Intel Xeon).", "HSE06 single point, 4 runs (165 atoms): 373 to 729 s each on 16 vCPUs (AMD EPYC, Intel Xeon)."]}